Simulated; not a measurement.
{"formula": "CaBi2TcO6", "space_group": "P2_1/c", "property": "orbital make-up of the electronic states", "method": {"name": "r²SCAN, with Löwdin's projections of the states", "program": "our DFT code", "known_error": "In our tests on 61 crystals, our DFT code and VASP agreed within 0.05 eV on a centre and 1 point on a share nine times in ten, but another choice of orbitals often changes a share by 10 to 60% of itself, and typically moves a centre by 0.1 eV, or by 0.3 for an early metal's d and 0.7 for a metal's p."}, "notes": ["Our DFT code projects the states on free atoms' orbitals, made orthogonal by Löwdin's method, and our own script averages over energy, so counts and shares are approximate.", "A shell's centre is the mean energy of the middle 80% of its filled states, over all its element's atoms, and its marks are the means around their 10% and 90% points. Its count includes its share of the bonds, so a formally empty shell has one too.", "What a shell has below the lowest energy that is counted, as in the 2s bands of N, O and F, is left out, so its count can be short.", "Energies are from the valence-band top, and states are counted down to −12 eV, or −17 for Bi 6s. A shell may have gaps between its marks, so its centre is a mean and needn't be a level. Weight in a distant band can pull a mark far out, and the centre too.", "The shares of the highest filled and the lowest empty state are means over any states that are degenerate with them. Those within 0.3 eV can differ, since a flatter band nearby can outweigh that state.", "The rest of the states lies in shells that aren't named, such as most elements' outer s, or in no orbital, as between the atoms. Most metals' empty p shells aren't projected on, so their neighbours' counts and shares take in part of that weight.", "The empty d shell of Ca is projected on for the shares, and not for the counts.", "The d shell of Ca is wide enough to take in part of the neighbours' states, so its weight in the filled states can be too high.", "These states are calculated without spin–orbit coupling, which would split Bi 6p.", "The remaining notes are on the crystal's structure and ground state.", "With spin–orbit coupling a gap in r²SCAN is usually too narrow, so it needn't be nearer the real one than the gap without.", "r²SCAN can choose the wrong magnetic order, or give one to a crystal that really has none."], "caution": "The crystal's structure or ground state is in some doubt; see the notes after the results.", "structure": {"cell": {"a": 5.561, "b": 6.068, "c": 9.755, "beta": 123.87}, "sites": [["Ca", "2a", 0, 0, 0], ["Bi", "4e", 0.2299, 0.0412, 0.7418], ["Tc", "2d", 0.5, 0, 0.5], ["O", "4e", 0.1403, 0.1616, 0.4538], ["O", "4e", 0.2766, 0.7113, 0.4298], ["O", "4e", 0.4023, 0.0544, 0.2689]], "relaxed_in": "r²SCAN", "starting_structure": "a calculated one from the Alexandria database"}, "values": {"filled_shells": {"Bi 6s": {"electrons_per_atom": 1.8, "centre_eV": -9.28, "lower_mark_eV": -10.9, "upper_mark_eV": -1.9}, "Bi 6p": {"electrons_per_atom": 1.4, "centre_eV": -4.68, "lower_mark_eV": -6.2, "upper_mark_eV": -1.9}, "Tc 4d": {"electrons_per_atom": 4.8, "centre_eV": -3.32, "lower_mark_eV": -6.1, "upper_mark_eV": -0.3}, "O 2p": {"electrons_per_atom": 5.0, "centre_eV": -3.67, "lower_mark_eV": -5.9, "upper_mark_eV": -1.8}}, "shares_within_0.3_eV_of_the_valence_band_top_percent": {"Tc 4d": 48, "O 2p": 42, "Bi 6p": 4, "Bi 6s": 3, "Ca 3d": 1, "the rest": 2}, "shares_within_0.3_eV_of_the_conduction_band_bottom_percent": {"Tc 4d": 68, "Bi 6p": 15, "O 2p": 12, "Ca 3d": 2, "the rest": 3}, "shares_of_the_highest_filled_state_percent": {"O 2p": 50, "Tc 4d": 42, "Bi 6s": 5, "Bi 6p": 1, "Ca 3d": 1, "the rest": 2}, "shares_of_the_lowest_empty_state_percent": {"Tc 4d": 61, "Bi 6p": 19, "O 2p": 11, "Ca 3d": 5, "the rest": 4}}, "ground_state": {"method": "r²SCAN", "program": "our DFT code", "energy_above_hull_meV_per_atom": 49, "magnetic_order": "antiferromagnetic"}, "notes_on_the_results": {"notes": ["The remaining notes are on the crystal's structure and ground state.", "Without a U, the gap in r²SCAN of a compound with moments on an open d shell can be several times too narrow."]}, "run_times": {"this_property": ["Our DFT code, r²SCAN single point with density of states, 2 runs (20 atoms, 60 k-points, 630-point k-mesh for the density of states, spin-polarised): 80 s to 3.6 min each on 16 vCPUs.", "Of these, the runs added for the analysis of the shells (methods run: r²SCAN) used 21 vCPU-minutes.", "Of these, the runs added for the analysis of the band edges (methods run: r²SCAN) used 57 vCPU-minutes.", "A calculation may also rest on runs that weren't added for it."]}}